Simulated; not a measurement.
{"material": "amorphous Si₀.₇P₀.₃O₂.₁₅ on 4H-SiC", "family": "amorphous insulators on GaN and silicon carbide", "design": {"channel": "4H-SiC", "host": "Si", "guest": "P", "share": 0.3, "nitrogen": 0}, "what": "band alignment of amorphous Si₀.₇P₀.₃O₂.₁₅ on 4H-SiC(0001)", "method": "The line-up is the mean of 10 stacks in r²SCAN, and the insulator's edges are the median of 6 vibrating cells in dielectric-dependent PBE0. All were quenched with the learned potential PET-MAD. The channel's edges are HSE06's, with spin–orbit coupling. The code is our DFT code, but for the channel's lattice and spin–orbit shift and the permittivity, which are VASP's. The interfaces are abrupt, with no interlayer. A stack has a gap if r²SCAN gives it over 0.3 eV at its one k-point. The others are averaged in, and the barriers are unsound if they are the majority. The optical permittivity is from r²SCAN in VASP.", "check_against_measurements": {"summary": "Barriers for holes were compared with 18 photoemission values from three groups, mostly of simple oxides on GaN. A change of insulator within one group's values was 0.63 eV off, against 1.03 eV for predicting no change, but among the metal oxides alone it was hardly better than predicting no change. Barriers for electrons failed the same check (1.6 eV off, no better than no change), and oxynitrides, the interface's own dipole and the other properties are unchecked.", "properties": {"barrier for holes": {"bar": "missed, with an error in a change of 0.63 eV, where 0.5 was allowed and predicting no change gives 1.03", "least_change_taken_as_resolved": "0.65 eV"}}, "failed": {"barrier for electrons": "an error in a change of 1.63 eV, against a bar of 0.50 and 1.60 for predicting no change"}}, "known_limit": "Against 12 measured cases on GaN and SiC, ten of this method's conduction edges were within about 0.8 eV, as often high as low. MgO's was about 3 eV too low, and that of an oxide of Al and Ti 1.5 eV too high. So a change in the barrier for electrons between insulators was no better than predicting none.", "caveats": ["By our own rule, a cell is partly crystallised if its cations' strongest Bragg peak is over half a perfect crystal's. Glassy ones have 0.15 to 0.4 of it, and some lie between.", "The hybrid's gaps of these glasses can miss those of real films by about 2 eV either way. Silica's is 9.9 eV against a measured 8.9 (Afanas'ev and Stesmans, 2000), and MgO's barriers on GaN are 2.3 eV for holes and 0.1 for electrons, against a measured 1.2 and 2.8 (Supardan and colleagues, 2019)."], "against_photoemission": "This very pair wasn't compared. In the check's SiO₂ on 4H-SiC, the insulator's conduction edge over the channel's valence edge is 0.13 eV above one group's measured value, and the barrier for holes is 0.88 eV above one group's measured value. This design may miss by another amount.", "percent_of_stacks_with_a_gap": 80.0, "channel_gap_ev": 3.137, "values": {"electron_barrier_ev": 3.394, "hole_barrier_ev": 2.841, "insulator_gap_ev": 9.371, "density_g_cm3": 2.165, "optical_permittivity": 2.098}, "standard_errors_of_sampling": {"electron_barrier_ev": 0.205, "hole_barrier_ev": 0.189, "insulator_gap_ev": 0.153, "density_g_cm3": 0.057, "optical_permittivity": 0.038}, "partly_crystallised_but_counted_with_the_rest": {"stacks": "0 of 10", "cells_of_the_glass": "0 of 6"}, "definitions": "The barrier for holes is the channel's valence edge less the insulator's, and that for electrons is the insulator's conduction edge less the channel's. By our own rule, the glass's valence edge passes over one filled level for every 20 anions, which in oxides usually puts it 0.2 to 0.7 eV under the highest, and with nitrogen can put it further. Its conduction edge passes over up to as many empty levels that are spread over fewer than ten atoms.", "run_times": ["r²SCAN and HSE06 on the channel's crystal in our DFT code (8 atoms): 8 s on 16 vCPUs (Intel Xeon).", "melt, quench and vibrations of the glass with PET-MAD, 6 runs (107 atoms): 1,689 to 2,292 s each on 4 vCPUs (AMD EPYC).", "r²SCAN relaxation of the glass in our DFT code, 6 runs (107 atoms): 137 to 376 s each on 16 vCPUs (AMD EPYC).", "levels of the glass in our DFT code, once with HSE06 and twice with dielectric-dependent PBE0, 6 runs (107 atoms): 205 to 397 s each on 16 vCPUs (AMD EPYC, Intel Xeon).", "melt and quench of the insulator on the channel with PET-MAD, 10 runs (284 atoms): 713 to 10,045 s each on 16 vCPUs (AMD EPYC, Intel Xeon).", "r²SCAN relaxation of the stack in our DFT code, 10 runs (380 atoms): 140 to 341 s each on 16 vCPUs (AMD EPYC, Intel Xeon)."]}